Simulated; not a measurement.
{"formula": "Cu2(NO3)4·5H2O", "space_group": "C2/c", "property": "refractive index and optical absorption", "method": {"name": "r²SCAN+rVV10 by independent particles, moved to HSE06's gap, without excitons, local fields, phonons or spin–orbit coupling", "program": "dft", "known_error": "We have no test on magnets, and in our tests on 54 other crystals with direct gaps over 1.2 eV, it missed the refractive index measured below the gap by 3% on average."}, "notes": ["The onsets share the error of HSE06's gap. In our tests on nine magnetic oxides of copper, HSE06's gap was always wider than the measured one, by 1.4 eV on average.", "Coordinates of k are in the reciprocal axes of the conventional cell.", "The remaining notes are on the crystal's structure and ground state.", "Without a U, the gap in r²SCAN+rVV10 of a compound with moments on an open d shell can be several times too narrow.", "r²SCAN+rVV10 can choose the wrong magnetic order, or give one to a crystal that really has none."], "caution": "Some of these results are doubtful; see the notes after them.", "values": {"refractive_index_at_long_wavelengths": 1.62, "electronic_permittivity": 2.61, "refractive_index_at_589_nm": 1.63, "refractive_index_at_589_nm_by_polarisation": {"at 65° from a": 1.46, "along b": 1.68, "at 21° from c": 1.75}, "birefringence_at_long_wavelengths": 0.276, "birefringence_at_589_nm": 0.293, "abbe_number": 47, "onset_of_direct_absorption_at_1_per_μm_eV": 4.33, "onset_above_band_gap_eV": 0.01, "onset_of_direct_absorption_at_10_per_μm_eV": 5.44, "direct_absorption_at_589_nm_per_μm": 0, "efficiency_of_an_ideal_solar_cell_0.5_μm_thick_by_direct_absorption_percent": 0.0}, "structure": {"cell": {"a": 21.932, "b": 4.873, "c": 15.519, "beta": 133.59}, "sites": [["Cu", "8f", 0.1236, 0.0142, 0.0101], ["N", "8f", 0.0964, 0.4236, 0.5875], ["N", "8f", 0.1699, 0.0279, 0.3877], ["H", "8f", -0.0002, 0.2216, 0.8229], ["H", "8f", 0.031, 0.0595, 0.6241], ["H", "8f", 0.0494, 0.4139, 0.2972], ["H", "8f", 0.2258, 0.3799, 0.8397], ["H", "8f", 0.2331, 0.3001, 0.3331], ["O", "4e", 0, 0.5316, 0.25], ["O", "8f", 0.0057, 0.046, 0.861], ["O", "8f", 0.0755, 0.4386, 0.1292], ["O", "8f", 0.088, 0.1585, 0.5837], ["O", "8f", 0.1257, 0.4814, 0.048], ["O", "8f", 0.1575, 0.2685, 0.3978], ["O", "8f", 0.1569, 0.166, 0.9288], ["O", "8f", 0.1954, 0.0313, 0.8392], ["O", "8f", 0.242, 0.0227, 0.6587]], "relaxed_in": "r²SCAN+rVV10", "starting_structure": "a calculated one from the Materials Project"}, "ground_state": {"method": "r²SCAN+rVV10", "program": "dft", "energy_above_hull_meV_per_atom": 0, "magnetic_order": "antiferromagnetic", "kind_of_order_is_decided_in_this_method": false}, "notes_on_the_results": {"notes": ["Every transition is moved up by 2.72 eV, which makes the least direct gap 4.33 eV, as in HSE06. That is also its band gap, to within 0.02 eV.", "The transition across r²SCAN+rVV10's least direct gap, at the zone-boundary point k = (0.5, 0.5, 0), is weak: its Kane energy 2|p|²/m is 0.01 eV, as a mean over polarisations. Several states lie at each end, and the Kane energy is summed over those at one end. No transition at that point up to 3.0 eV higher has a mean Kane energy of 1 eV.", "Some polarisation reaches 1 per μm at 4.33 eV, and at 4.79 eV all of them do, a spread of 0.46 eV. The first polarisation lies along b and the last at 57° from c, 90° apart. In between, the strongest absorption falls back to 0.65 per μm, at 4.57 eV.", "Up to 11 eV, the mean ε₂, smoothed by 0.1 eV, has peaks of 1.4 at 5.5 eV, 0.47 at 6.7 eV, 4.9 at 8.4 eV and 0.68 at 9.8 eV.", "The shift exceeds the gap that it corrects, so the strength of the absorption near the edge is uncertain. Where that absorption is strong, the index is uncertain too, even at long wavelengths. In a magnet one shift for all transitions is crude, and those within an ion's own shell, which colour many such crystals, are missing. Local fields would lower the index and the absorption most for light polarised perpendicular to its chains.", "The remaining notes are on the crystal's structure and ground state.", "The magnetic order is undecided, since the lowest states are too close to rank with confidence."]}, "run_times": {"this_property": ["HSE06 single point with band energies (66 atoms, 24 k-points, bands at 3 k-points, spin-polarised): 2.8 min on 32 vCPUs (AMD EPYC).", "r²SCAN+rVV10 single point with independent-particle optics (66 atoms, 81 k-points, 321 bands, k·p interpolation between the k-points, spin-polarised): 4.8 min on 16 vCPUs (AMD EPYC).", "r²SCAN+rVV10 single point with independent-particle optics (66 atoms, 81 k-points, 1 k-point for the optics, 84 empty bands, spin-polarised): 5.0 min on 16 vCPUs (AMD EPYC).", "Together these used 4.1 vCPU-hours."]}}